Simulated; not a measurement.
{"formula": "Rh9Ir2Cu", "space_group": "P4/mmm", "property": "optical response and colour of a metal", "method": {"name": "r²SCAN", "program": "dft", "known_error": "In our tests on 21 metals, its reflectance near 633 nm missed the measured one by 4 percentage points in the median, but by 19 to 28 in copper, TiN and AuAl₂, and in an earlier test by 38 in VN."}, "notes": ["The spectrum is that of independent particles, without local fields or spin–orbit coupling. The free electrons' damping isn't calculated, but taken as 0.1 eV. The transitions between bands are smeared by 0.1 eV, and their lifetimes, which would smooth peaks and dips, are left out.", "A reflectance is a flat surface's at normal incidence, and the colour is that of its mirror reflection in daylight. They and ε are means over polarisations. The film is free-standing and has that mean ε, and the sunlight is AM1.5G. The sphere is far smaller than the wavelength, and a value for a range is a mean over photon energy.", "The lowest plasmon is taken as the first energy at which ε₁ rises through zero with an ε₂ under 2, or under 5 if that zero is sharp. The strongest peak of energy loss can lie far higher. Over 8 eV ε₁ often grazes zero, so the plasmon can be many eV wide, and another zero could have counted. Its energy hasn't been tested against measurement."], "values": {"unscreened_plasma_energy_of_free_electrons_eV": 5.78, "least_unscreened_plasma_energy_over_polarisations_eV": 4.17, "polarisation_of_plasmon_and_onset": "across c", "lowest_plasmon_eV": 8.97, "interband_onset_eV": null, "reflectance_percent": {"450 nm": 75, "550 nm": 80, "633 nm": 81, "650 nm": 81}, "permittivity_at_633_nm": {"ε1": -35, "ε2": 34}, "interband_ε2": {"0.5 eV": 249, "0.75 eV": 160, "1 eV": 93, "1.25 eV": 65, "1.5 eV": 48, "2 eV": 32, "3 eV": 16, "5 eV": 4.5}, "plasmonic_quality_−ε1/ε2_at_633_nm": 1.0, "colour_CIELAB": {"L*": 92, "a*": 0, "b*": 3, "C*": 3}, "sunlight_absorbed_by_an_opaque_piece_percent": 18, "daylight_through_a_10_nm_film_percent": 10, "width_of_hyperbolic_range_eV": 0.0, "absorption_of_a_small_sphere_in_water_um2_per_um3": {"400 to 700 nm": 6.9, "700 to 1350 nm": 1.5}, "mean_interband_ε2_from_800_to_2500_nm": 112}, "structure": {"cell": {"a": 3.798, "c": 11.366}, "sites": [["Rh", "1a", 0, 0, 0], ["Rh", "2e", 0, 0.5, 0.5], ["Rh", "2g", 0, 0, 0.3344], ["Rh", "4i", 0, 0.5, 0.1657], ["Ir", "2h", 0.5, 0.5, 0.3288], ["Cu", "1c", 0.5, 0.5, 0]], "relaxed_in": "r²SCAN", "starting_structure": "a calculated one from the Alexandria database"}, "ground_state": {"method": "r²SCAN", "program": "dft", "energy_above_hull_meV_per_atom": 27, "magnetic_order": "none"}, "notes_on_the_results": {"notes": ["The free electrons' plasma energy is 5.78 eV (6.4 across c and 4.2 along c). The plasmon is given for light polarised across c, where the crystal conducts best. With the transitions between bands, the lowest plasmon lies at 8.97 eV, where that polarisation's ε₁ rises through zero and ε₂, with the free electrons' part, is 1.7.", "For light polarised across c, the ε₂ of the transitions between bands is already over 1 at 0.3 eV, the lowest energy that is looked at, so no onset is given. A clear window, in which it stays under 1 just above the plasmon, is looked for only where the plasmon lies under 5 eV.", "At 633 nm, depending on the polarisation, it reflects 82% across c and 80% along c, a contrast of 2 points.", "The absorption of a small sphere of it in water has no strong, clear peak between 0.5 and 5 eV, but rises to 81 μm² per μm³ by 5 eV. The sphere's plasmon needs ε₁ near −3.5 and a small ε₂."]}, "run_times": {"this_property": ["r²SCAN single point with independent-particle optics (12 atoms, 384 k-points, 192-point k-mesh for the optics, 215 bands, k·p interpolation between the k-points): 3.9 min on 4 vCPUs (Intel Xeon)."]}}